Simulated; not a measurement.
{"series": "interstitial O in a stack of Al₂O₃ on GaN(0001), by its depth at interface 2, the N face, (000-1), of GaN under Al₂O₃", "what_changes": "its depth, and with it the local bonds and strain, and the potential of any built-in field, which in a glass is an accident of this small cell", "about": "These values are gathered from the members' own records, and the series may have further members that aren't given here. A pair of members is compared in the methods that have both. The methods disagree on it if two put it in opposite orders, each by more than any stated margin, and it's otherwise too close to tell if one is within that margin. Signs are counted likewise. A percentage is null where the mean size is within the margin. Agreement between methods doesn't show that they're right.", "quantities": [{"quantity": "the formation energy of charge −2, in eV, with atoms exchanged with their elements and the Fermi level at the valence edge of GaN", "methods_and_checks": ["Plane-wave PAW DFT, with waves that fade out about a cutoff of 510 eV and end at 561, the one k-point (¼, ¼, ¼) and 0.01 eV of Gaussian smearing. The meta-GGA r²SCAN and the screened hybrid HSE06 each relaxed all the atoms, at a fixed lattice. Each cell is a periodic stack of 200 to 350 atoms or so, and a charge's images are corrected for in a model of layered dielectrics. Each charge has the lowest form that a search found near that site with the charge kept at the defect. Where a level lies outside the stack's gap, one of its charges is only metastable, and may lie several eV over a form that gives its carrier to the bands. A layer's band edges are calculated apart, in the same functional on a k-mesh, and lined up by the potential at its inner atoms. They are the bulk material's, and lack a thin layer's confinement, though a monolayer's are those of the lone sheet. A crystal's have r²SCAN's shift from spin–orbit coupling, which nothing else has, and a glass's lie in the tails of its bands. Against 10 measured levels of dangling bonds at Si and SiC under SiO₂, HSE06 was 0.58 eV off on average (28% of the gap). That failed our check, as it did no better between like cases than predicting no change. On Si its +1/0 levels were on average 0.31 eV too low (28%), and its 0/−1 levels 0.13 eV too high (12%). On SiC those of a C adatom over a second-layer C, which may not be the measured centre, were 2.01 eV too high (62%). On the hollow site, which was tried afterwards, its +1/0 level was 0.43 eV too low (13%), and its 0/−1 level 0.92 eV too high (28%). Against 46 measured levels of main-group defects in bulk crystals, placed in the middle of such stacks' channels, HSE06 gave a value for 43, and was 0.13 eV off on average (7% of the gap). That missed our marks, but beat predicting no change between like cases. Against 24 measured levels of transition metals placed likewise, HSE06 was 0.18 eV off on average (13% of the gap). That passed our check. Against 9 measured levels in insulators, which are less surely assigned, HSE06 gave a value for 7, and was 0.54 eV off on average (8% of the insulator's calculated gap), mostly too low. That missed our marks, but beat predicting no change between like cases. Against 36 measured valence offsets at insulators, HSE06 was 0.73 eV off on average (36% of their size), mostly too low. That missed our marks, but beat predicting no change between like cases. HSE06's isotropic hyperfine couplings were a median of 22% from 9 measured ones. That missed our marks, but beat predicting no change between like cases. On Al₂O₃ on GaN(0001): The disorder of so small a cell leaves a built-in field of about 0.9 V/nm in the film, in HSE06, which shifts its levels with depth. The Al₂O₃ has partly ordered, following the crystal, with its O in five planes, so it is no true glass, though its band edges are taken as the glass's."], "members": [{"member": "5.2 Å into the amorphous Al₂O₃ from interface 1, the Ga face, (0001), of GaN under Al₂O₃ (started beside O263)", "note": "In HSE06's charge −1 the added atom has displaced one of the stack's own, which leaves O263 as the interstitial. ", "HSE06": 3.07, "HISS": 3.64, "r²SCAN": 1.6}, {"member": "4.9 Å into the amorphous Al₂O₃ from interface 2, the N face, (000-1), of GaN under Al₂O₃ (started beside O184)", "HSE06": 3.03, "HISS": 3.64, "r²SCAN": 1.55}, {"member": "4.1 Å into the amorphous Al₂O₃ from interface 2, the N face, (000-1), of GaN under Al₂O₃ (started beside O187)", "note": "In HSE06 these atoms have left their sites in the clean stack, by up to 2.2 Å: in charge −1 and −2, O185. The energies and levels of such a charge include that rearrangement. In HSE06's charge 0 the added atom has displaced one of the stack's own, which leaves O269 as the interstitial. In HSE06's charge −1 and −2 the added atom has pushed one of the stack's own over 2 Å away. The place given is the added atom's, and the trap may lie several Å from it. A cell of twice the area moves HSE06's energy of charge −1 by -0.19 eV and −2 by -0.20 eV, so the values aren't converged to better than that. In a cell of twice the area, charge −1 and −2 relaxed to other bonds, which is part of its change there."}, {"member": "2.5 Å into the amorphous Al₂O₃ from interface 2, the N face, (000-1), of GaN under Al₂O₃ (started beside O254)", "note": "In HSE06's charge 0 the added atom has displaced one of the stack's own, which leaves O243 as the interstitial. ", "HSE06": 3.94, "HISS": 4.51, "r²SCAN": 2.52}, {"member": "1.3 Å into the amorphous Al₂O₃ from interface 2, the N face, (000-1), of GaN under Al₂O₃ (started beside N11)", "note": "In HSE06 these atoms have left their sites in the clean stack, by up to 3.4 Å: in charge +2 and +1, N11. The energies and levels of such a charge include that rearrangement. In HSE06's charge +2 and +1 the added atom has pushed one of the stack's own over 2 Å away. The place given is the added atom's, and the trap may lie several Å from it. A cell of twice the area moves HSE06's energy of charge −1 by +0.26 eV, so the values aren't converged to better than that.", "HSE06": 4.08, "HISS": 4.68, "r²SCAN": 2.66}]}, {"quantity": "the level 0/−2, in eV over the valence edge of GaN", "methods_and_checks": ["Plane-wave PAW DFT, with waves that fade out about a cutoff of 510 eV and end at 561, the one k-point (¼, ¼, ¼) and 0.01 eV of Gaussian smearing. The meta-GGA r²SCAN and the screened hybrid HSE06 each relaxed all the atoms, at a fixed lattice. Each cell is a periodic stack of 200 to 350 atoms or so, and a charge's images are corrected for in a model of layered dielectrics. Each charge has the lowest form that a search found near that site with the charge kept at the defect. Where a level lies outside the stack's gap, one of its charges is only metastable, and may lie several eV over a form that gives its carrier to the bands. A layer's band edges are calculated apart, in the same functional on a k-mesh, and lined up by the potential at its inner atoms. They are the bulk material's, and lack a thin layer's confinement, though a monolayer's are those of the lone sheet. A crystal's have r²SCAN's shift from spin–orbit coupling, which nothing else has, and a glass's lie in the tails of its bands. Against 10 measured levels of dangling bonds at Si and SiC under SiO₂, HSE06 was 0.58 eV off on average (28% of the gap). That failed our check, as it did no better between like cases than predicting no change. On Si its +1/0 levels were on average 0.31 eV too low (28%), and its 0/−1 levels 0.13 eV too high (12%). On SiC those of a C adatom over a second-layer C, which may not be the measured centre, were 2.01 eV too high (62%). On the hollow site, which was tried afterwards, its +1/0 level was 0.43 eV too low (13%), and its 0/−1 level 0.92 eV too high (28%). Against 46 measured levels of main-group defects in bulk crystals, placed in the middle of such stacks' channels, HSE06 gave a value for 43, and was 0.13 eV off on average (7% of the gap). That missed our marks, but beat predicting no change between like cases. Against 24 measured levels of transition metals placed likewise, HSE06 was 0.18 eV off on average (13% of the gap). That passed our check. Against 9 measured levels in insulators, which are less surely assigned, HSE06 gave a value for 7, and was 0.54 eV off on average (8% of the insulator's calculated gap), mostly too low. That missed our marks, but beat predicting no change between like cases. Against 36 measured valence offsets at insulators, HSE06 was 0.73 eV off on average (36% of their size), mostly too low. That missed our marks, but beat predicting no change between like cases. HSE06's isotropic hyperfine couplings were a median of 22% from 9 measured ones. That missed our marks, but beat predicting no change between like cases. On Al₂O₃ on GaN(0001): The disorder of so small a cell leaves a built-in field of about 0.9 V/nm in the film, in HSE06, which shifts its levels with depth. The Al₂O₃ has partly ordered, following the crystal, with its O in five planes, so it is no true glass, though its band edges are taken as the glass's."], "members": [{"member": "in charge 0, 5.1 Å into the amorphous Al₂O₃ from interface 2, the N face, (000-1), of GaN under Al₂O₃; in charge −2, 5.2 Å into the amorphous Al₂O₃ from interface 1, the Ga face, (0001), of GaN under Al₂O₃ (started beside O263)", "note": "In HSE06's charge −1 the added atom has displaced one of the stack's own, which leaves O263 as the interstitial. ", "HSE06": 1.24, "HISS": 1.58, "TASK": 0.38, "r²SCAN": 0.55}, {"member": "in charge 0, 2.9 Å into the amorphous Al₂O₃ from interface 2, the N face, (000-1), of GaN under Al₂O₃; in charge −2, 4.9 Å into the amorphous Al₂O₃ from interface 2, the N face, (000-1), of GaN under Al₂O₃ (started beside O184)", "HSE06": 1.02, "TASK": 0.09, "r²SCAN": 0.31}, {"member": "in charge 0, 0.1 Å into the amorphous Al₂O₃ from interface 2, the N face, (000-1), of GaN under Al₂O₃; in charge −2, 4.1 Å into the amorphous Al₂O₃ from interface 2, the N face, (000-1), of GaN under Al₂O₃ (started beside O187)", "note": "In HSE06 these atoms have left their sites in the clean stack, by up to 2.2 Å: in charge −1 and −2, O185. The energies and levels of such a charge include that rearrangement. In HSE06's charge 0 the added atom has displaced one of the stack's own, which leaves O269 as the interstitial. In HSE06's charge −1 and −2 the added atom has pushed one of the stack's own over 2 Å away. The place given is the added atom's, and the trap may lie several Å from it. A cell of twice the area moves HSE06's energy of charge −1 by -0.19 eV and −2 by -0.20 eV, so the values aren't converged to better than that. In a cell of twice the area, charge −1 and −2 relaxed to other bonds, which is part of its change there.", "HSE06": 1.55, "r²SCAN": 0.83}, {"member": "in charge 0, 0.2 Å into the amorphous Al₂O₃ from interface 2, the N face, (000-1), of GaN under Al₂O₃; in charge −2, 2.5 Å into the amorphous Al₂O₃ from interface 2, the N face, (000-1), of GaN under Al₂O₃ (started beside O254)", "note": "In HSE06's charge 0 the added atom has displaced one of the stack's own, which leaves O243 as the interstitial. ", "HSE06": 2.03, "HISS": 2.46, "TASK": 1.15, "r²SCAN": 1.34}, {"member": "in charge 0, 0.0 Å into the GaN from interface 2, the N face, (000-1), of GaN under Al₂O₃; in charge −2, 1.3 Å into the amorphous Al₂O₃ from interface 2, the N face, (000-1), of GaN under Al₂O₃ (started beside N11)", "note": "In HSE06 these atoms have left their sites in the clean stack, by up to 3.4 Å: in charge +2 and +1, N11. The energies and levels of such a charge include that rearrangement. In HSE06's charge +2 and +1 the added atom has pushed one of the stack's own over 2 Å away. The place given is the added atom's, and the trap may lie several Å from it. A cell of twice the area moves HSE06's energy of charge −1 by +0.26 eV, so the values aren't converged to better than that.", "HSE06": 1.67, "HISS": 2.09, "TASK": 0.92, "r²SCAN": 0.99}]}, {"quantity": "the formation energy of charge 0, in eV, with atoms exchanged with their elements", "methods_and_checks": ["Plane-wave PAW DFT, with waves that fade out about a cutoff of 510 eV and end at 561, the one k-point (¼, ¼, ¼) and 0.01 eV of Gaussian smearing. The meta-GGA r²SCAN and the screened hybrid HSE06 each relaxed all the atoms, at a fixed lattice. Each cell is a periodic stack of 200 to 350 atoms or so, and a charge's images are corrected for in a model of layered dielectrics. Each charge has the lowest form that a search found near that site with the charge kept at the defect. Where a level lies outside the stack's gap, one of its charges is only metastable, and may lie several eV over a form that gives its carrier to the bands. A layer's band edges are calculated apart, in the same functional on a k-mesh, and lined up by the potential at its inner atoms. They are the bulk material's, and lack a thin layer's confinement, though a monolayer's are those of the lone sheet. A crystal's have r²SCAN's shift from spin–orbit coupling, which nothing else has, and a glass's lie in the tails of its bands. Against 10 measured levels of dangling bonds at Si and SiC under SiO₂, HSE06 was 0.58 eV off on average (28% of the gap). That failed our check, as it did no better between like cases than predicting no change. On Si its +1/0 levels were on average 0.31 eV too low (28%), and its 0/−1 levels 0.13 eV too high (12%). On SiC those of a C adatom over a second-layer C, which may not be the measured centre, were 2.01 eV too high (62%). On the hollow site, which was tried afterwards, its +1/0 level was 0.43 eV too low (13%), and its 0/−1 level 0.92 eV too high (28%). Against 46 measured levels of main-group defects in bulk crystals, placed in the middle of such stacks' channels, HSE06 gave a value for 43, and was 0.13 eV off on average (7% of the gap). That missed our marks, but beat predicting no change between like cases. Against 24 measured levels of transition metals placed likewise, HSE06 was 0.18 eV off on average (13% of the gap). That passed our check. Against 9 measured levels in insulators, which are less surely assigned, HSE06 gave a value for 7, and was 0.54 eV off on average (8% of the insulator's calculated gap), mostly too low. That missed our marks, but beat predicting no change between like cases. Against 36 measured valence offsets at insulators, HSE06 was 0.73 eV off on average (36% of their size), mostly too low. That missed our marks, but beat predicting no change between like cases. HSE06's isotropic hyperfine couplings were a median of 22% from 9 measured ones. That missed our marks, but beat predicting no change between like cases. On Al₂O₃ on GaN(0001): The disorder of so small a cell leaves a built-in field of about 0.9 V/nm in the film, in HSE06, which shifts its levels with depth. The Al₂O₃ has partly ordered, following the crystal, with its O in five planes, so it is no true glass, though its band edges are taken as the glass's."], "members": [{"member": "5.1 Å into the amorphous Al₂O₃ from interface 2, the N face, (000-1), of GaN under Al₂O₃ (started beside O263)", "note": "In HSE06's charge −1 the added atom has displaced one of the stack's own, which leaves O263 as the interstitial. ", "HSE06": 0.59, "HISS": 0.48, "r²SCAN": 0.5}, {"member": "2.9 Å into the amorphous Al₂O₃ from interface 2, the N face, (000-1), of GaN under Al₂O₃ (started beside O184)", "HSE06": 1.0, "HISS": 0.89, "r²SCAN": 0.92}, {"member": "0.2 Å into the amorphous Al₂O₃ from interface 2, the N face, (000-1), of GaN under Al₂O₃ (started beside O254)", "note": "In HSE06's charge 0 the added atom has displaced one of the stack's own, which leaves O243 as the interstitial. ", "HSE06": -0.11, "HISS": -0.41, "r²SCAN": -0.17}, {"member": "0.1 Å into the amorphous Al₂O₃ from interface 2, the N face, (000-1), of GaN under Al₂O₃ (started beside O187)", "note": "In HSE06 these atoms have left their sites in the clean stack, by up to 2.2 Å: in charge −1 and −2, O185. The energies and levels of such a charge include that rearrangement. In HSE06's charge 0 the added atom has displaced one of the stack's own, which leaves O269 as the interstitial. In HSE06's charge −1 and −2 the added atom has pushed one of the stack's own over 2 Å away. The place given is the added atom's, and the trap may lie several Å from it. A cell of twice the area moves HSE06's energy of charge −1 by -0.19 eV and −2 by -0.20 eV, so the values aren't converged to better than that. In a cell of twice the area, charge −1 and −2 relaxed to other bonds, which is part of its change there.", "HSE06": 0.56, "HISS": 0.35, "r²SCAN": 0.51}, {"member": "0.0 Å into the GaN from interface 2, the N face, (000-1), of GaN under Al₂O₃ (started beside N11)", "note": "In HSE06 these atoms have left their sites in the clean stack, by up to 3.4 Å: in charge +2 and +1, N11. The energies and levels of such a charge include that rearrangement. In HSE06's charge +2 and +1 the added atom has pushed one of the stack's own over 2 Å away. The place given is the added atom's, and the trap may lie several Å from it. A cell of twice the area moves HSE06's energy of charge −1 by +0.26 eV, so the values aren't converged to better than that.", "HSE06": 0.75, "HISS": 0.5, "r²SCAN": 0.69}, {"member": "1.6 Å into the GaN from interface 2, the N face, (000-1), of GaN under Al₂O₃ (started beside N40)", "note": "In HSE06 these atoms have left their sites in the clean stack, by up to 2.6 Å: in charge +2, N40. The energies and levels of such a charge include that rearrangement. In HSE06's charge +2 the added atom has pushed one of the stack's own over 2 Å away. The place given is the added atom's, and the trap may lie several Å from it.", "HSE06": 1.33, "HISS": 1.12, "r²SCAN": 1.21}, {"member": "5.9 Å into the GaN from interface 1, the Ga face, (0001), of GaN under Al₂O₃ (started beside N71)", "note": "In HSE06 these atoms have left their sites in the clean stack, by up to 2.5 Å: in charge +2 and +1, N72. The energies and levels of such a charge include that rearrangement. In HSE06's charge +2 and +1 the added atom has pushed one of the stack's own over 2 Å away. The place given is the added atom's, and the trap may lie several Å from it.", "HSE06": 1.87, "HISS": 1.7, "r²SCAN": 1.75}], "agreement": {"margin": 0.05, "all methods": {"on_each_member's_sign": {"agree": 7, "disagree": 0}, "on_each_pair's_order": {"agree": 19, "disagree": 0, "too_close_to_tell": 2}}, "HISS against HSE06": {"on_each_member's_sign": {"agree": 7, "disagree": 0}, "on_each_pair's_order": {"agree": 19, "disagree": 0, "too_close_to_tell": 2}, "mean_difference": -0.194, "mean_absolute_difference_as_percent_of_the_mean_size": 21.9, "mean_absolute_difference_in_changes_between_members_as_percent_of_their_mean_size": 11.3}, "r²SCAN against HSE06": {"on_each_member's_sign": {"agree": 7, "disagree": 0}, "on_each_pair's_order": {"agree": 20, "disagree": 0, "too_close_to_tell": 1}, "mean_difference": -0.0829, "mean_absolute_difference_as_percent_of_the_mean_size": 9.3, "mean_absolute_difference_in_changes_between_members_as_percent_of_their_mean_size": 4.6}}}, {"quantity": "the formation energy of charge −1, in eV, with atoms exchanged with their elements and the Fermi level at the valence edge of GaN", "methods_and_checks": ["Plane-wave PAW DFT, with waves that fade out about a cutoff of 510 eV and end at 561, the one k-point (¼, ¼, ¼) and 0.01 eV of Gaussian smearing. The meta-GGA r²SCAN and the screened hybrid HSE06 each relaxed all the atoms, at a fixed lattice. Each cell is a periodic stack of 200 to 350 atoms or so, and a charge's images are corrected for in a model of layered dielectrics. Each charge has the lowest form that a search found near that site with the charge kept at the defect. Where a level lies outside the stack's gap, one of its charges is only metastable, and may lie several eV over a form that gives its carrier to the bands. A layer's band edges are calculated apart, in the same functional on a k-mesh, and lined up by the potential at its inner atoms. They are the bulk material's, and lack a thin layer's confinement, though a monolayer's are those of the lone sheet. A crystal's have r²SCAN's shift from spin–orbit coupling, which nothing else has, and a glass's lie in the tails of its bands. Against 10 measured levels of dangling bonds at Si and SiC under SiO₂, HSE06 was 0.58 eV off on average (28% of the gap). That failed our check, as it did no better between like cases than predicting no change. On Si its +1/0 levels were on average 0.31 eV too low (28%), and its 0/−1 levels 0.13 eV too high (12%). On SiC those of a C adatom over a second-layer C, which may not be the measured centre, were 2.01 eV too high (62%). On the hollow site, which was tried afterwards, its +1/0 level was 0.43 eV too low (13%), and its 0/−1 level 0.92 eV too high (28%). Against 46 measured levels of main-group defects in bulk crystals, placed in the middle of such stacks' channels, HSE06 gave a value for 43, and was 0.13 eV off on average (7% of the gap). That missed our marks, but beat predicting no change between like cases. Against 24 measured levels of transition metals placed likewise, HSE06 was 0.18 eV off on average (13% of the gap). That passed our check. Against 9 measured levels in insulators, which are less surely assigned, HSE06 gave a value for 7, and was 0.54 eV off on average (8% of the insulator's calculated gap), mostly too low. That missed our marks, but beat predicting no change between like cases. Against 36 measured valence offsets at insulators, HSE06 was 0.73 eV off on average (36% of their size), mostly too low. That missed our marks, but beat predicting no change between like cases. HSE06's isotropic hyperfine couplings were a median of 22% from 9 measured ones. That missed our marks, but beat predicting no change between like cases. On Al₂O₃ on GaN(0001): The disorder of so small a cell leaves a built-in field of about 0.9 V/nm in the film, in HSE06, which shifts its levels with depth. The Al₂O₃ has partly ordered, following the crystal, with its O in five planes, so it is no true glass, though its band edges are taken as the glass's."], "members": [{"member": "5.0 Å into the amorphous Al₂O₃ from interface 2, the N face, (000-1), of GaN under Al₂O₃ (started beside O184)", "HSE06": 2.28, "HISS": 2.54, "r²SCAN": 1.3}, {"member": "4.1 Å into the amorphous Al₂O₃ from interface 2, the N face, (000-1), of GaN under Al₂O₃ (started beside O187)", "note": "In HSE06 these atoms have left their sites in the clean stack, by up to 2.2 Å: in charge −1 and −2, O185. The energies and levels of such a charge include that rearrangement. In HSE06's charge 0 the added atom has displaced one of the stack's own, which leaves O269 as the interstitial. In HSE06's charge −1 and −2 the added atom has pushed one of the stack's own over 2 Å away. The place given is the added atom's, and the trap may lie several Å from it. A cell of twice the area moves HSE06's energy of charge −1 by -0.19 eV and −2 by -0.20 eV, so the values aren't converged to better than that. In a cell of twice the area, charge −1 and −2 relaxed to other bonds, which is part of its change there."}, {"member": "3.4 Å into the amorphous Al₂O₃ from interface 2, the N face, (000-1), of GaN under Al₂O₃ (started beside O263)", "note": "In HSE06's charge −1 the added atom has displaced one of the stack's own, which leaves O263 as the interstitial. ", "HSE06": 2.11, "HISS": 2.36, "r²SCAN": 1.17}, {"member": "0.8 Å into the amorphous Al₂O₃ from interface 2, the N face, (000-1), of GaN under Al₂O₃ (started beside N11)", "note": "In HSE06 these atoms have left their sites in the clean stack, by up to 3.4 Å: in charge +2 and +1, N11. The energies and levels of such a charge include that rearrangement. In HSE06's charge +2 and +1 the added atom has pushed one of the stack's own over 2 Å away. The place given is the added atom's, and the trap may lie several Å from it. A cell of twice the area moves HSE06's energy of charge −1 by +0.26 eV, so the values aren't converged to better than that.", "HSE06": 3.17, "HISS": 3.29, "r²SCAN": 2.28}]}, {"quantity": "the level −1/−2, in eV over the valence edge of GaN", "methods_and_checks": ["Plane-wave PAW DFT, with waves that fade out about a cutoff of 510 eV and end at 561, the one k-point (¼, ¼, ¼) and 0.01 eV of Gaussian smearing. The meta-GGA r²SCAN and the screened hybrid HSE06 each relaxed all the atoms, at a fixed lattice. Each cell is a periodic stack of 200 to 350 atoms or so, and a charge's images are corrected for in a model of layered dielectrics. Each charge has the lowest form that a search found near that site with the charge kept at the defect. Where a level lies outside the stack's gap, one of its charges is only metastable, and may lie several eV over a form that gives its carrier to the bands. A layer's band edges are calculated apart, in the same functional on a k-mesh, and lined up by the potential at its inner atoms. They are the bulk material's, and lack a thin layer's confinement, though a monolayer's are those of the lone sheet. A crystal's have r²SCAN's shift from spin–orbit coupling, which nothing else has, and a glass's lie in the tails of its bands. Against 10 measured levels of dangling bonds at Si and SiC under SiO₂, HSE06 was 0.58 eV off on average (28% of the gap). That failed our check, as it did no better between like cases than predicting no change. On Si its +1/0 levels were on average 0.31 eV too low (28%), and its 0/−1 levels 0.13 eV too high (12%). On SiC those of a C adatom over a second-layer C, which may not be the measured centre, were 2.01 eV too high (62%). On the hollow site, which was tried afterwards, its +1/0 level was 0.43 eV too low (13%), and its 0/−1 level 0.92 eV too high (28%). Against 46 measured levels of main-group defects in bulk crystals, placed in the middle of such stacks' channels, HSE06 gave a value for 43, and was 0.13 eV off on average (7% of the gap). That missed our marks, but beat predicting no change between like cases. Against 24 measured levels of transition metals placed likewise, HSE06 was 0.18 eV off on average (13% of the gap). That passed our check. Against 9 measured levels in insulators, which are less surely assigned, HSE06 gave a value for 7, and was 0.54 eV off on average (8% of the insulator's calculated gap), mostly too low. That missed our marks, but beat predicting no change between like cases. Against 36 measured valence offsets at insulators, HSE06 was 0.73 eV off on average (36% of their size), mostly too low. That missed our marks, but beat predicting no change between like cases. HSE06's isotropic hyperfine couplings were a median of 22% from 9 measured ones. That missed our marks, but beat predicting no change between like cases. On Al₂O₃ on GaN(0001): The disorder of so small a cell leaves a built-in field of about 0.9 V/nm in the film, in HSE06, which shifts its levels with depth. The Al₂O₃ has partly ordered, following the crystal, with its O in five planes, so it is no true glass, though its band edges are taken as the glass's."], "members": [{"member": "in charge −1, 5.0 Å into the amorphous Al₂O₃ from interface 2, the N face, (000-1), of GaN under Al₂O₃; in charge −2, 4.9 Å into the amorphous Al₂O₃ from interface 2, the N face, (000-1), of GaN under Al₂O₃ (started beside O184)", "note": "In HSE06 these two charges are never the lowest together.", "HSE06": 0.76, "HISS": 1.1, "TASK": 0.18, "r²SCAN": 0.25}, {"member": "in charge −1, 3.4 Å into the amorphous Al₂O₃ from interface 2, the N face, (000-1), of GaN under Al₂O₃; in charge −2, 5.2 Å into the amorphous Al₂O₃ from interface 1, the Ga face, (0001), of GaN under Al₂O₃ (started beside O263)", "note": "In HSE06 these two charges are never the lowest together. In HSE06's charge −1 the added atom has displaced one of the stack's own, which leaves O263 as the interstitial. ", "HSE06": 0.96, "HISS": 1.27, "TASK": 0.12, "r²SCAN": 0.43}, {"member": "in charge −1, 4.1 Å into the amorphous Al₂O₃ from interface 2, the N face, (000-1), of GaN under Al₂O₃; in charge −2, 4.1 Å into the amorphous Al₂O₃ from interface 2, the N face, (000-1), of GaN under Al₂O₃ (started beside O187)", "note": "In HSE06 these two charges are never the lowest together. In HSE06 these atoms have left their sites in the clean stack, by up to 2.2 Å: in charge −1 and −2, O185. The energies and levels of such a charge include that rearrangement. In HSE06's charge 0 the added atom has displaced one of the stack's own, which leaves O269 as the interstitial. In HSE06's charge −1 and −2 the added atom has pushed one of the stack's own over 2 Å away. The place given is the added atom's, and the trap may lie several Å from it. A cell of twice the area moves HSE06's energy of charge −1 by -0.19 eV and −2 by -0.20 eV, so the values aren't converged to better than that. In a cell of twice the area, charge −1 and −2 relaxed to other bonds, which is part of its change there."}, {"member": "in charge −1, 0.8 Å into the amorphous Al₂O₃ from interface 2, the N face, (000-1), of GaN under Al₂O₃; in charge −2, 1.3 Å into the amorphous Al₂O₃ from interface 2, the N face, (000-1), of GaN under Al₂O₃ (started beside N11)", "note": "In HSE06 these two charges are never the lowest together. In HSE06 these atoms have left their sites in the clean stack, by up to 3.4 Å: in charge +2 and +1, N11. The energies and levels of such a charge include that rearrangement. In HSE06's charge +2 and +1 the added atom has pushed one of the stack's own over 2 Å away. The place given is the added atom's, and the trap may lie several Å from it. A cell of twice the area moves HSE06's energy of charge −1 by +0.26 eV, so the values aren't converged to better than that.", "HSE06": 0.91, "HISS": 1.39, "TASK": 0.33, "r²SCAN": 0.38}]}, {"quantity": "the level 0/−1, in eV over the valence edge of GaN", "methods_and_checks": ["Plane-wave PAW DFT, with waves that fade out about a cutoff of 510 eV and end at 561, the one k-point (¼, ¼, ¼) and 0.01 eV of Gaussian smearing. The meta-GGA r²SCAN and the screened hybrid HSE06 each relaxed all the atoms, at a fixed lattice. Each cell is a periodic stack of 200 to 350 atoms or so, and a charge's images are corrected for in a model of layered dielectrics. Each charge has the lowest form that a search found near that site with the charge kept at the defect. Where a level lies outside the stack's gap, one of its charges is only metastable, and may lie several eV over a form that gives its carrier to the bands. A layer's band edges are calculated apart, in the same functional on a k-mesh, and lined up by the potential at its inner atoms. They are the bulk material's, and lack a thin layer's confinement, though a monolayer's are those of the lone sheet. A crystal's have r²SCAN's shift from spin–orbit coupling, which nothing else has, and a glass's lie in the tails of its bands. Against 10 measured levels of dangling bonds at Si and SiC under SiO₂, HSE06 was 0.58 eV off on average (28% of the gap). That failed our check, as it did no better between like cases than predicting no change. On Si its +1/0 levels were on average 0.31 eV too low (28%), and its 0/−1 levels 0.13 eV too high (12%). On SiC those of a C adatom over a second-layer C, which may not be the measured centre, were 2.01 eV too high (62%). On the hollow site, which was tried afterwards, its +1/0 level was 0.43 eV too low (13%), and its 0/−1 level 0.92 eV too high (28%). Against 46 measured levels of main-group defects in bulk crystals, placed in the middle of such stacks' channels, HSE06 gave a value for 43, and was 0.13 eV off on average (7% of the gap). That missed our marks, but beat predicting no change between like cases. Against 24 measured levels of transition metals placed likewise, HSE06 was 0.18 eV off on average (13% of the gap). That passed our check. Against 9 measured levels in insulators, which are less surely assigned, HSE06 gave a value for 7, and was 0.54 eV off on average (8% of the insulator's calculated gap), mostly too low. That missed our marks, but beat predicting no change between like cases. Against 36 measured valence offsets at insulators, HSE06 was 0.73 eV off on average (36% of their size), mostly too low. That missed our marks, but beat predicting no change between like cases. HSE06's isotropic hyperfine couplings were a median of 22% from 9 measured ones. That missed our marks, but beat predicting no change between like cases. On Al₂O₃ on GaN(0001): The disorder of so small a cell leaves a built-in field of about 0.9 V/nm in the film, in HSE06, which shifts its levels with depth. The Al₂O₃ has partly ordered, following the crystal, with its O in five planes, so it is no true glass, though its band edges are taken as the glass's."], "members": [{"member": "in charge 0, 5.1 Å into the amorphous Al₂O₃ from interface 2, the N face, (000-1), of GaN under Al₂O₃; in charge −1, 3.4 Å into the amorphous Al₂O₃ from interface 2, the N face, (000-1), of GaN under Al₂O₃ (started beside O263)", "note": "In HSE06 these two charges are never the lowest together. In HSE06's charge −1 the added atom has displaced one of the stack's own, which leaves O263 as the interstitial. ", "HSE06": 1.51, "HISS": 1.88, "TASK": 0.64, "r²SCAN": 0.67}, {"member": "in charge 0, 2.9 Å into the amorphous Al₂O₃ from interface 2, the N face, (000-1), of GaN under Al₂O₃; in charge −1, 5.0 Å into the amorphous Al₂O₃ from interface 2, the N face, (000-1), of GaN under Al₂O₃ (started beside O184)", "note": "In HSE06 these two charges are never the lowest together.", "HSE06": 1.27, "HISS": 1.65, "TASK": 0.0, "r²SCAN": 0.38}, {"member": "in charge 0, 0.1 Å into the amorphous Al₂O₃ from interface 2, the N face, (000-1), of GaN under Al₂O₃; in charge −1, 4.1 Å into the amorphous Al₂O₃ from interface 2, the N face, (000-1), of GaN under Al₂O₃ (started beside O187)", "note": "In HSE06 these two charges are never the lowest together. In HSE06 these atoms have left their sites in the clean stack, by up to 2.2 Å: in charge −1 and −2, O185. The energies and levels of such a charge include that rearrangement. In HSE06's charge 0 the added atom has displaced one of the stack's own, which leaves O269 as the interstitial. In HSE06's charge −1 and −2 the added atom has pushed one of the stack's own over 2 Å away. The place given is the added atom's, and the trap may lie several Å from it. A cell of twice the area moves HSE06's energy of charge −1 by -0.19 eV and −2 by -0.20 eV, so the values aren't converged to better than that. In a cell of twice the area, charge −1 and −2 relaxed to other bonds, which is part of its change there.", "HSE06": 2.0, "TASK": 1.0, "r²SCAN": 1.04}, {"member": "in charge 0, 0.0 Å into the GaN from interface 2, the N face, (000-1), of GaN under Al₂O₃; in charge −1, 0.8 Å into the amorphous Al₂O₃ from interface 2, the N face, (000-1), of GaN under Al₂O₃ (started beside N11)", "note": "In HSE06 these two charges are never the lowest together. In HSE06 these atoms have left their sites in the clean stack, by up to 3.4 Å: in charge +2 and +1, N11. The energies and levels of such a charge include that rearrangement. In HSE06's charge +2 and +1 the added atom has pushed one of the stack's own over 2 Å away. The place given is the added atom's, and the trap may lie several Å from it. A cell of twice the area moves HSE06's energy of charge −1 by +0.26 eV, so the values aren't converged to better than that.", "HSE06": 2.42, "HISS": 2.79, "TASK": 1.5, "r²SCAN": 1.59}]}, {"quantity": "the level +1/0, in eV over the valence edge of GaN", "methods_and_checks": ["Plane-wave PAW DFT, with waves that fade out about a cutoff of 510 eV and end at 561, the one k-point (¼, ¼, ¼) and 0.01 eV of Gaussian smearing. The meta-GGA r²SCAN and the screened hybrid HSE06 each relaxed all the atoms, at a fixed lattice. Each cell is a periodic stack of 200 to 350 atoms or so, and a charge's images are corrected for in a model of layered dielectrics. Each charge has the lowest form that a search found near that site with the charge kept at the defect. Where a level lies outside the stack's gap, one of its charges is only metastable, and may lie several eV over a form that gives its carrier to the bands. A layer's band edges are calculated apart, in the same functional on a k-mesh, and lined up by the potential at its inner atoms. They are the bulk material's, and lack a thin layer's confinement, though a monolayer's are those of the lone sheet. A crystal's have r²SCAN's shift from spin–orbit coupling, which nothing else has, and a glass's lie in the tails of its bands. Against 10 measured levels of dangling bonds at Si and SiC under SiO₂, HSE06 was 0.58 eV off on average (28% of the gap). That failed our check, as it did no better between like cases than predicting no change. On Si its +1/0 levels were on average 0.31 eV too low (28%), and its 0/−1 levels 0.13 eV too high (12%). On SiC those of a C adatom over a second-layer C, which may not be the measured centre, were 2.01 eV too high (62%). On the hollow site, which was tried afterwards, its +1/0 level was 0.43 eV too low (13%), and its 0/−1 level 0.92 eV too high (28%). Against 46 measured levels of main-group defects in bulk crystals, placed in the middle of such stacks' channels, HSE06 gave a value for 43, and was 0.13 eV off on average (7% of the gap). That missed our marks, but beat predicting no change between like cases. Against 24 measured levels of transition metals placed likewise, HSE06 was 0.18 eV off on average (13% of the gap). That passed our check. Against 9 measured levels in insulators, which are less surely assigned, HSE06 gave a value for 7, and was 0.54 eV off on average (8% of the insulator's calculated gap), mostly too low. That missed our marks, but beat predicting no change between like cases. Against 36 measured valence offsets at insulators, HSE06 was 0.73 eV off on average (36% of their size), mostly too low. That missed our marks, but beat predicting no change between like cases. HSE06's isotropic hyperfine couplings were a median of 22% from 9 measured ones. That missed our marks, but beat predicting no change between like cases. On Al₂O₃ on GaN(0001): The disorder of so small a cell leaves a built-in field of about 0.9 V/nm in the film, in HSE06, which shifts its levels with depth. The Al₂O₃ has partly ordered, following the crystal, with its O in five planes, so it is no true glass, though its band edges are taken as the glass's."], "members": [{"member": "in charge +1, 1.1 Å into the GaN from interface 2, the N face, (000-1), of GaN under Al₂O₃; in charge 0, 0.0 Å into the GaN from interface 2, the N face, (000-1), of GaN under Al₂O₃ (started beside N11)", "note": "In HSE06 these two charges are never the lowest together. In HSE06 these atoms have left their sites in the clean stack, by up to 3.4 Å: in charge +2 and +1, N11. The energies and levels of such a charge include that rearrangement. In HSE06's charge +2 and +1 the added atom has pushed one of the stack's own over 2 Å away. The place given is the added atom's, and the trap may lie several Å from it. A cell of twice the area moves HSE06's energy of charge −1 by +0.26 eV, so the values aren't converged to better than that.", "HSE06": 0.95, "HISS": 1.37, "TASK": 0.6, "r²SCAN": 0.45}, {"member": "in charge +1, 1.2 Å into the GaN from interface 2, the N face, (000-1), of GaN under Al₂O₃; in charge 0, 1.6 Å into the GaN from interface 2, the N face, (000-1), of GaN under Al₂O₃ (started beside N40)", "note": "In HSE06 these atoms have left their sites in the clean stack, by up to 2.6 Å: in charge +2, N40. The energies and levels of such a charge include that rearrangement. In HSE06's charge +2 the added atom has pushed one of the stack's own over 2 Å away. The place given is the added atom's, and the trap may lie several Å from it.", "HSE06": 1.55, "HISS": 2.04, "TASK": 0.94, "r²SCAN": 0.96}, {"member": "in charge +1, 6.0 Å into the GaN from interface 2, the N face, (000-1), of GaN under Al₂O₃; in charge 0, 5.9 Å into the GaN from interface 1, the Ga face, (0001), of GaN under Al₂O₃ (started beside N71)", "note": "In HSE06 these atoms have left their sites in the clean stack, by up to 2.5 Å: in charge +2 and +1, N72. The energies and levels of such a charge include that rearrangement. In HSE06's charge +2 and +1 the added atom has pushed one of the stack's own over 2 Å away. The place given is the added atom's, and the trap may lie several Å from it.", "HSE06": 1.57, "HISS": 1.93, "TASK": 1.12, "r²SCAN": 1.07}], "agreement": {"margin": 0.05, "HISS against HSE06": {"on_each_member's_sign": {"agree": 3, "disagree": 0}, "on_each_pair's_order": {"agree": 2, "disagree": 0, "too_close_to_tell": 1}, "mean_difference": 0.423, "mean_absolute_difference_as_percent_of_the_mean_size": 31.2, "mean_absolute_difference_in_changes_between_members_as_percent_of_their_mean_size": 21.0}, "TASK against HSE06": {"on_each_member's_sign": {"agree": 3, "disagree": 0}, "on_each_pair's_order": {"agree": 2, "disagree": 0, "too_close_to_tell": 1}, "mean_difference": -0.47, "mean_absolute_difference_as_percent_of_the_mean_size": 34.6, "mean_absolute_difference_in_changes_between_members_as_percent_of_their_mean_size": 41.9}, "r²SCAN against HSE06": {"on_each_member's_sign": {"agree": 3, "disagree": 0}, "on_each_pair's_order": {"agree": 2, "disagree": 0, "too_close_to_tell": 1}, "mean_difference": -0.53, "mean_absolute_difference_as_percent_of_the_mean_size": 39.1, "mean_absolute_difference_in_changes_between_members_as_percent_of_their_mean_size": 14.5}}}, {"quantity": "the formation energy of charge +1, in eV, with atoms exchanged with their elements and the Fermi level at the valence edge of GaN", "methods_and_checks": ["Plane-wave PAW DFT, with waves that fade out about a cutoff of 510 eV and end at 561, the one k-point (¼, ¼, ¼) and 0.01 eV of Gaussian smearing. The meta-GGA r²SCAN and the screened hybrid HSE06 each relaxed all the atoms, at a fixed lattice. Each cell is a periodic stack of 200 to 350 atoms or so, and a charge's images are corrected for in a model of layered dielectrics. Each charge has the lowest form that a search found near that site with the charge kept at the defect. Where a level lies outside the stack's gap, one of its charges is only metastable, and may lie several eV over a form that gives its carrier to the bands. A layer's band edges are calculated apart, in the same functional on a k-mesh, and lined up by the potential at its inner atoms. They are the bulk material's, and lack a thin layer's confinement, though a monolayer's are those of the lone sheet. A crystal's have r²SCAN's shift from spin–orbit coupling, which nothing else has, and a glass's lie in the tails of its bands. Against 10 measured levels of dangling bonds at Si and SiC under SiO₂, HSE06 was 0.58 eV off on average (28% of the gap). That failed our check, as it did no better between like cases than predicting no change. On Si its +1/0 levels were on average 0.31 eV too low (28%), and its 0/−1 levels 0.13 eV too high (12%). On SiC those of a C adatom over a second-layer C, which may not be the measured centre, were 2.01 eV too high (62%). On the hollow site, which was tried afterwards, its +1/0 level was 0.43 eV too low (13%), and its 0/−1 level 0.92 eV too high (28%). Against 46 measured levels of main-group defects in bulk crystals, placed in the middle of such stacks' channels, HSE06 gave a value for 43, and was 0.13 eV off on average (7% of the gap). That missed our marks, but beat predicting no change between like cases. Against 24 measured levels of transition metals placed likewise, HSE06 was 0.18 eV off on average (13% of the gap). That passed our check. Against 9 measured levels in insulators, which are less surely assigned, HSE06 gave a value for 7, and was 0.54 eV off on average (8% of the insulator's calculated gap), mostly too low. That missed our marks, but beat predicting no change between like cases. Against 36 measured valence offsets at insulators, HSE06 was 0.73 eV off on average (36% of their size), mostly too low. That missed our marks, but beat predicting no change between like cases. HSE06's isotropic hyperfine couplings were a median of 22% from 9 measured ones. That missed our marks, but beat predicting no change between like cases. On Al₂O₃ on GaN(0001): The disorder of so small a cell leaves a built-in field of about 0.9 V/nm in the film, in HSE06, which shifts its levels with depth. The Al₂O₃ has partly ordered, following the crystal, with its O in five planes, so it is no true glass, though its band edges are taken as the glass's."], "members": [{"member": "1.1 Å into the GaN from interface 2, the N face, (000-1), of GaN under Al₂O₃ (started beside N11)", "note": "In HSE06 these atoms have left their sites in the clean stack, by up to 3.4 Å: in charge +2 and +1, N11. The energies and levels of such a charge include that rearrangement. In HSE06's charge +2 and +1 the added atom has pushed one of the stack's own over 2 Å away. The place given is the added atom's, and the trap may lie several Å from it. A cell of twice the area moves HSE06's energy of charge −1 by +0.26 eV, so the values aren't converged to better than that.", "HSE06": -0.21, "HISS": -0.87, "r²SCAN": 0.24}, {"member": "1.2 Å into the GaN from interface 2, the N face, (000-1), of GaN under Al₂O₃ (started beside N40)", "note": "In HSE06 these atoms have left their sites in the clean stack, by up to 2.6 Å: in charge +2, N40. The energies and levels of such a charge include that rearrangement. In HSE06's charge +2 the added atom has pushed one of the stack's own over 2 Å away. The place given is the added atom's, and the trap may lie several Å from it.", "HSE06": -0.22, "HISS": -0.92, "r²SCAN": 0.25}, {"member": "6.0 Å into the GaN from interface 2, the N face, (000-1), of GaN under Al₂O₃ (started beside N71)", "note": "In HSE06 these atoms have left their sites in the clean stack, by up to 2.5 Å: in charge +2 and +1, N72. The energies and levels of such a charge include that rearrangement. In HSE06's charge +2 and +1 the added atom has pushed one of the stack's own over 2 Å away. The place given is the added atom's, and the trap may lie several Å from it.", "HSE06": 0.3, "HISS": -0.23, "r²SCAN": 0.67}], "agreement": {"margin": 0.05, "all methods": {"on_each_member's_sign": {"agree": 0, "disagree": 3}, "on_each_pair's_order": {"agree": 2, "disagree": 0, "too_close_to_tell": 1}}, "HISS against HSE06": {"on_each_member's_sign": {"agree": 2, "disagree": 1}, "on_each_pair's_order": {"agree": 2, "disagree": 0, "too_close_to_tell": 1}, "mean_difference": -0.63, "mean_absolute_difference_as_percent_of_the_mean_size": 258.9, "mean_absolute_difference_in_changes_between_members_as_percent_of_their_mean_size": 32.7}, "r²SCAN against HSE06": {"on_each_member's_sign": {"agree": 1, "disagree": 2}, "on_each_pair's_order": {"agree": 2, "disagree": 0, "too_close_to_tell": 1}, "mean_difference": 0.43, "mean_absolute_difference_as_percent_of_the_mean_size": 176.7, "mean_absolute_difference_in_changes_between_members_as_percent_of_their_mean_size": 19.2}}}, {"quantity": "the level +2/+1, in eV over the valence edge of GaN", "methods_and_checks": ["Plane-wave PAW DFT, with waves that fade out about a cutoff of 510 eV and end at 561, the one k-point (¼, ¼, ¼) and 0.01 eV of Gaussian smearing. The meta-GGA r²SCAN and the screened hybrid HSE06 each relaxed all the atoms, at a fixed lattice. Each cell is a periodic stack of 200 to 350 atoms or so, and a charge's images are corrected for in a model of layered dielectrics. Each charge has the lowest form that a search found near that site with the charge kept at the defect. Where a level lies outside the stack's gap, one of its charges is only metastable, and may lie several eV over a form that gives its carrier to the bands. A layer's band edges are calculated apart, in the same functional on a k-mesh, and lined up by the potential at its inner atoms. They are the bulk material's, and lack a thin layer's confinement, though a monolayer's are those of the lone sheet. A crystal's have r²SCAN's shift from spin–orbit coupling, which nothing else has, and a glass's lie in the tails of its bands. Against 10 measured levels of dangling bonds at Si and SiC under SiO₂, HSE06 was 0.58 eV off on average (28% of the gap). That failed our check, as it did no better between like cases than predicting no change. On Si its +1/0 levels were on average 0.31 eV too low (28%), and its 0/−1 levels 0.13 eV too high (12%). On SiC those of a C adatom over a second-layer C, which may not be the measured centre, were 2.01 eV too high (62%). On the hollow site, which was tried afterwards, its +1/0 level was 0.43 eV too low (13%), and its 0/−1 level 0.92 eV too high (28%). Against 46 measured levels of main-group defects in bulk crystals, placed in the middle of such stacks' channels, HSE06 gave a value for 43, and was 0.13 eV off on average (7% of the gap). That missed our marks, but beat predicting no change between like cases. Against 24 measured levels of transition metals placed likewise, HSE06 was 0.18 eV off on average (13% of the gap). That passed our check. Against 9 measured levels in insulators, which are less surely assigned, HSE06 gave a value for 7, and was 0.54 eV off on average (8% of the insulator's calculated gap), mostly too low. That missed our marks, but beat predicting no change between like cases. Against 36 measured valence offsets at insulators, HSE06 was 0.73 eV off on average (36% of their size), mostly too low. That missed our marks, but beat predicting no change between like cases. HSE06's isotropic hyperfine couplings were a median of 22% from 9 measured ones. That missed our marks, but beat predicting no change between like cases. On Al₂O₃ on GaN(0001): The disorder of so small a cell leaves a built-in field of about 0.9 V/nm in the film, in HSE06, which shifts its levels with depth. The Al₂O₃ has partly ordered, following the crystal, with its O in five planes, so it is no true glass, though its band edges are taken as the glass's."], "members": [{"member": "in charge +2, 1.2 Å into the GaN from interface 2, the N face, (000-1), of GaN under Al₂O₃; in charge +1, 1.1 Å into the GaN from interface 2, the N face, (000-1), of GaN under Al₂O₃ (started beside N11)", "note": "In HSE06 these two charges are never the lowest together. In HSE06 these atoms have left their sites in the clean stack, by up to 3.4 Å: in charge +2 and +1, N11. The energies and levels of such a charge include that rearrangement. In HSE06's charge +2 and +1 the added atom has pushed one of the stack's own over 2 Å away. The place given is the added atom's, and the trap may lie several Å from it. A cell of twice the area moves HSE06's energy of charge −1 by +0.26 eV, so the values aren't converged to better than that.", "HSE06": 1.75, "HISS": 2.1, "TASK": 1.44, "r²SCAN": 1.21}, {"member": "in charge +2, 3.4 Å into the GaN from interface 2, the N face, (000-1), of GaN under Al₂O₃; in charge +1, 1.2 Å into the GaN from interface 2, the N face, (000-1), of GaN under Al₂O₃ (started beside N40)", "note": "In HSE06 these atoms have left their sites in the clean stack, by up to 2.6 Å: in charge +2, N40. The energies and levels of such a charge include that rearrangement. In HSE06's charge +2 the added atom has pushed one of the stack's own over 2 Å away. The place given is the added atom's, and the trap may lie several Å from it.", "HSE06": 1.14, "HISS": 1.35, "TASK": 0.96, "r²SCAN": 0.7}, {"member": "in charge +2, 6.1 Å into the GaN from interface 2, the N face, (000-1), of GaN under Al₂O₃; in charge +1, 6.0 Å into the GaN from interface 2, the N face, (000-1), of GaN under Al₂O₃ (started beside N71)", "note": "In HSE06 these atoms have left their sites in the clean stack, by up to 2.5 Å: in charge +2 and +1, N72. The energies and levels of such a charge include that rearrangement. In HSE06's charge +2 and +1 the added atom has pushed one of the stack's own over 2 Å away. The place given is the added atom's, and the trap may lie several Å from it.", "HSE06": 1.51, "HISS": 1.89, "TASK": 1.22, "r²SCAN": 1.0}], "agreement": {"margin": 0.05, "HISS against HSE06": {"on_each_member's_sign": {"agree": 3, "disagree": 0}, "on_each_pair's_order": {"agree": 3, "disagree": 0}, "mean_difference": 0.313, "mean_absolute_difference_as_percent_of_the_mean_size": 21.4, "mean_absolute_difference_in_changes_between_members_as_percent_of_their_mean_size": 27.9}, "TASK against HSE06": {"on_each_member's_sign": {"agree": 3, "disagree": 0}, "on_each_pair's_order": {"agree": 3, "disagree": 0}, "mean_difference": -0.26, "mean_absolute_difference_as_percent_of_the_mean_size": 17.7, "mean_absolute_difference_in_changes_between_members_as_percent_of_their_mean_size": 21.3}, "r²SCAN against HSE06": {"on_each_member's_sign": {"agree": 3, "disagree": 0}, "on_each_pair's_order": {"agree": 3, "disagree": 0}, "mean_difference": -0.497, "mean_absolute_difference_as_percent_of_the_mean_size": 33.9, "mean_absolute_difference_in_changes_between_members_as_percent_of_their_mean_size": 16.4}}}, {"quantity": "the formation energy of charge +2, in eV, with atoms exchanged with their elements and the Fermi level at the valence edge of GaN", "methods_and_checks": ["Plane-wave PAW DFT, with waves that fade out about a cutoff of 510 eV and end at 561, the one k-point (¼, ¼, ¼) and 0.01 eV of Gaussian smearing. The meta-GGA r²SCAN and the screened hybrid HSE06 each relaxed all the atoms, at a fixed lattice. Each cell is a periodic stack of 200 to 350 atoms or so, and a charge's images are corrected for in a model of layered dielectrics. Each charge has the lowest form that a search found near that site with the charge kept at the defect. Where a level lies outside the stack's gap, one of its charges is only metastable, and may lie several eV over a form that gives its carrier to the bands. A layer's band edges are calculated apart, in the same functional on a k-mesh, and lined up by the potential at its inner atoms. They are the bulk material's, and lack a thin layer's confinement, though a monolayer's are those of the lone sheet. A crystal's have r²SCAN's shift from spin–orbit coupling, which nothing else has, and a glass's lie in the tails of its bands. Against 10 measured levels of dangling bonds at Si and SiC under SiO₂, HSE06 was 0.58 eV off on average (28% of the gap). That failed our check, as it did no better between like cases than predicting no change. On Si its +1/0 levels were on average 0.31 eV too low (28%), and its 0/−1 levels 0.13 eV too high (12%). On SiC those of a C adatom over a second-layer C, which may not be the measured centre, were 2.01 eV too high (62%). On the hollow site, which was tried afterwards, its +1/0 level was 0.43 eV too low (13%), and its 0/−1 level 0.92 eV too high (28%). Against 46 measured levels of main-group defects in bulk crystals, placed in the middle of such stacks' channels, HSE06 gave a value for 43, and was 0.13 eV off on average (7% of the gap). That missed our marks, but beat predicting no change between like cases. Against 24 measured levels of transition metals placed likewise, HSE06 was 0.18 eV off on average (13% of the gap). That passed our check. Against 9 measured levels in insulators, which are less surely assigned, HSE06 gave a value for 7, and was 0.54 eV off on average (8% of the insulator's calculated gap), mostly too low. That missed our marks, but beat predicting no change between like cases. Against 36 measured valence offsets at insulators, HSE06 was 0.73 eV off on average (36% of their size), mostly too low. That missed our marks, but beat predicting no change between like cases. HSE06's isotropic hyperfine couplings were a median of 22% from 9 measured ones. That missed our marks, but beat predicting no change between like cases. On Al₂O₃ on GaN(0001): The disorder of so small a cell leaves a built-in field of about 0.9 V/nm in the film, in HSE06, which shifts its levels with depth. The Al₂O₃ has partly ordered, following the crystal, with its O in five planes, so it is no true glass, though its band edges are taken as the glass's."], "members": [{"member": "1.2 Å into the GaN from interface 2, the N face, (000-1), of GaN under Al₂O₃ (started beside N11)", "note": "In HSE06 these atoms have left their sites in the clean stack, by up to 3.4 Å: in charge +2 and +1, N11. The energies and levels of such a charge include that rearrangement. In HSE06's charge +2 and +1 the added atom has pushed one of the stack's own over 2 Å away. The place given is the added atom's, and the trap may lie several Å from it. A cell of twice the area moves HSE06's energy of charge −1 by +0.26 eV, so the values aren't converged to better than that.", "HSE06": -1.95, "HISS": -2.98, "r²SCAN": -0.98}, {"member": "3.4 Å into the GaN from interface 2, the N face, (000-1), of GaN under Al₂O₃ (started beside N40)", "note": "In HSE06 these atoms have left their sites in the clean stack, by up to 2.6 Å: in charge +2, N40. The energies and levels of such a charge include that rearrangement. In HSE06's charge +2 the added atom has pushed one of the stack's own over 2 Å away. The place given is the added atom's, and the trap may lie several Å from it.", "HSE06": -1.37, "HISS": -2.27, "r²SCAN": -0.45}, {"member": "6.1 Å into the GaN from interface 2, the N face, (000-1), of GaN under Al₂O₃ (started beside N71)", "note": "In HSE06 these atoms have left their sites in the clean stack, by up to 2.5 Å: in charge +2 and +1, N72. The energies and levels of such a charge include that rearrangement. In HSE06's charge +2 and +1 the added atom has pushed one of the stack's own over 2 Å away. The place given is the added atom's, and the trap may lie several Å from it.", "HSE06": -1.21, "HISS": -2.12, "r²SCAN": -0.32}], "agreement": {"margin": 0.05, "all methods": {"on_each_member's_sign": {"agree": 3, "disagree": 0}, "on_each_pair's_order": {"agree": 3, "disagree": 0}}, "HISS against HSE06": {"on_each_member's_sign": {"agree": 3, "disagree": 0}, "on_each_pair's_order": {"agree": 3, "disagree": 0}, "mean_difference": -0.947, "mean_absolute_difference_as_percent_of_the_mean_size": 62.7, "mean_absolute_difference_in_changes_between_members_as_percent_of_their_mean_size": 17.6}, "r²SCAN against HSE06": {"on_each_member's_sign": {"agree": 3, "disagree": 0}, "on_each_pair's_order": {"agree": 3, "disagree": 0}, "mean_difference": 0.927, "mean_absolute_difference_as_percent_of_the_mean_size": 61.4, "mean_absolute_difference_in_changes_between_members_as_percent_of_their_mean_size": 10.8}}}]}